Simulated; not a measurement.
{"formula": "YPd2Bi", "space_group": "Fm-3m", "property": "electron–phonon coupling and superconductivity", "method": {"name": "An attempt at harmonic phonons and their coupling to the electrons by linear response in PBEsol, with spin–orbit coupling", "program": "dft", "known_error": "In our tests on 11 heavy superconductors it gave 0.4 to 3.4 times the measured transition temperatures, and typically 0.8 times."}, "notes": ["The second relaxation has no spin–orbit coupling.", "It's in PBEsol since we don't run r²SCAN's linear response with spin–orbit coupling."], "values": {"electron_phonon_coupling_lambda": null, "superconducting_temperature_K": null}, "structure": {"cell": {"a": 6.893}, "sites": [["Y", "4a", 0, 0, 0], ["Pd", "8c", 0.25, 0.25, 0.25], ["Bi", "4b", 0.5, 0.5, 0.5]], "relaxed_in": "r²SCAN", "starting_structure": "a calculated one from the Materials Project"}, "ground_state": {"method": "r²SCAN", "program": "dft", "energy_above_hull_meV_per_atom": 107, "magnetic_order": "none"}, "notes_on_the_results": {"notes": ["No value is given. In PBEsol it has an imaginary harmonic phonon, of 3.8i meV at q = (1, 0, 0) in the reciprocal axes of the cell that is given. The crystal may distort, or be held by its atoms' own motion, or the functional may be wrong. A mode this small can also come from too few k-points. Over the two modes of that frequency, Pd has 83% of the atoms' mean square displacement. Of the mean square motion between Pd and its nearest neighbours (Y and Bi), 9% is along the bonds and the rest across them. For the linear response, the crystal was first relaxed again in PBEsol, where its volume is 2.6% smaller."]}, "run_times": {"this_property": ["PBEsol single point (4 atoms, 5×5×5 k-mesh): 5 s on 4 vCPUs (Intel Xeon).", "PBEsol relaxation, 2 runs (4 atoms): 9 s (8×8×8 k-mesh, 5 steps) and 13 s (14×14×14 k-mesh, 4 steps) on 4 vCPUs (Intel Xeon).", "PBEsol+SOC DFPT electron–phonon coupling with its ground state, Boltzmann resistivity and Eliashberg equations, stopped early after an imaginary phonon (4 atoms, 432 k-points, 16-point q-mesh): 92 s on 60 vCPUs (Intel Xeon).", "Together these used 94 vCPU-minutes."]}}